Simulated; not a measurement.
{"formula": "Ca2Au3InGe4", "space_group": "P-4m2", "property": "Mössbauer parameters", "of": {"nucleus": "197Au"}, "method": {"name": "r²SCAN", "program": "dft", "known_error": "Those of linear gold(I) were 11 to 38% too small, and those of square-planar gold(III) up to 1.9 mm/s off, most of all where the measured one is near zero."}, "notes": ["Spin–orbit coupling is left out, which can move the gradients at and beside Au and In. In our tests it moved some heavy elements' by next to nothing, and Bi's in Bi₂Se₃ by over half.", "The line was fitted to shifts from −1.47 to +2.45 mm/s, so one outside that range may be further off."], "structure": {"cell": {"a": 4.295, "c": 11.438}, "sites": [["Ca", "2g", 0, 0.5, 0.2566], ["Au", "1a", 0, 0, 0], ["Au", "2g", 0, 0.5, 0.6367], ["In", "1b", 0.5, 0.5, 0], ["Ge", "1c", 0.5, 0.5, 0.5], ["Ge", "1d", 0, 0, 0.5], ["Ge", "2g", 0, 0.5, 0.853]], "relaxed_in": "r²SCAN", "starting_structure": "a guess, made by putting other elements into a known structure and scaling its cell"}, "values": {"sites": {"Au1": {"isomer_shift_mm_per_s": null, "quadrupole_splitting_mm_per_s": -1.03, "Vzz_1e21_V_per_m2": -9.66, "asymmetry": 0, "Vzz_axis": "along c"}, "Au2": {"isomer_shift_mm_per_s": null, "quadrupole_splitting_mm_per_s": -1.38, "Vzz_1e21_V_per_m2": -12.9, "asymmetry": 0.17, "Vzz_axis": "along c (towards a neighbouring Ge)"}}}, "ground_state": {"method": "r²SCAN", "program": "dft", "energy_above_hull_meV_per_atom": 96, "magnetic_order": "none"}, "notes_on_the_results": {"notes": ["The parameters are for atoms at rest. Velocities are for the γ ray of 77.3 keV. The splitting has the sign of eQVzz, for the ground level's tabulated quadrupole moment Q of +547 mb (Stone, IAEA, INDC(NDS)-0833, 2021). A site's number counts its element's sites in the structure's order.", "At Au1 the isomer shift comes out as +1.76 mm/s.", "At Au2 the isomer shift comes out as +3.28 mm/s.", "By Löwdin's projections in the DFT code, Au1's d orbitals hold 9.64 electrons, and dxy + dx²−y² − (dxz + dyz)/2 − dz² is +0.02, with z along the axis of Vzz; Au2's d orbitals hold 9.56 electrons, and dxy + dx²−y² − (dxz + dyz)/2 − dz² is +0.03, with z along the axis of Vzz. These counts move charge from anions to cations, so they compare only between sites with like neighbours, and to about 0.03 electron. A positive imbalance makes Vzz more positive, but uneven p orbitals, which aren't counted, often outweigh it.", "The isomer shift is against a source in Pt, from the density at the nucleus by a straight line that is fitted to the measured shifts of 12 sites. It misses those by nearly a fifth of their range, so the shift isn't given as a value."]}, "run_times": {"this_property": ["r²SCAN single point with electric field gradients (10 atoms, 1,960 k-points): 63 s on 4 vCPUs (Intel Xeon).", "r²SCAN single point with electric field gradients on a coarser k-mesh as a check (10 atoms, 968 k-points): 39 s on 4 vCPUs (Intel Xeon).", "r²SCAN single point (10 atoms, 384 k-points): 37 s on 4 vCPUs (AMD EPYC).", "Together these used 9.3 vCPU-minutes."]}}